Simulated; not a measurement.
{"formula": "Ba8Rh3O", "space_group": "R-3m", "property": "electric field gradients and quadrupole couplings", "method": {"name": "r²SCAN+rVV10", "program": "dft", "known_error": "In our tests on 74 crystals, none a known magnet or with a U, 83 quadrupole couplings lay typically 10% from the measured ones, but small ones can be far off, and in four salts with nearly degenerate d orbitals Fe's Mössbauer splittings were mostly 1.6 to 3 times too large."}, "notes": ["The gradients are those of the magnetic state, whose order, uneven filling of the orbitals or slight distortion can give a site a gradient or an asymmetry that the structure's symmetry forbids."], "caution": "Some of these results are doubtful; see the notes after them.", "values": {"sites": null}, "structure": {"cell": {"a": 8.628, "c": 22.105}, "sites": [["Ba", "6c", 0, 0, 0.2463], ["Ba", "18h", 0.1573, 0.8427, 0.5695], ["Rh", "9d", 0.5, 0, 0.5], ["O", "3b", 0, 0, 0.5]], "relaxed_in": "r²SCAN+rVV10", "starting_structure": "a calculated one from the Alexandria database"}, "ground_state": {"method": "r²SCAN+rVV10", "program": "dft", "energy_above_hull_meV_per_atom": 44, "magnetic_order": "ferromagnetic", "kind_of_order_is_decided_in_this_method": false}, "notes_on_the_results": {"notes": ["The gradients are for atoms at rest. Vzz is the tensor's principal value of largest size, in 10²¹ V/m², and η its asymmetry. C_Q is the size of eQVzz/h, for ¹⁷O, which has spin 5/2 and Q = −25.6 mb (Stone, IAEA, INDC(NDS)-0833, 2021). A site's number counts its element's sites in the structure's order. None is given as a value, since a gradient at O didn't settle.", "The gradient at O didn't settle, since its Vzz of about +0.32 changes by 0.16 on a coarser mesh of k-points.", "Vzz at other sites: Ba1 +0.27, Ba2 −8.63, Rh +3.05 (with η = 0.86, so of unsure sign). Vzz at Ba1 is unsure, since it changes much with the k-points.", "At another element's site that isn't called unsure, a coarser mesh of k-points may change the gradient by up to a quarter, or by 0.04 × 10²¹ V/m² where it is small.", "The remaining notes are on the crystal's structure and ground state.", "The magnetic order is undecided, since a rougher run with opposed spins, which are slight within the atomic spheres, ended near or below parallel spins and wasn't followed up. DFT often gives a metal weak moments that the real one lacks, so this one's may not be real."]}, "run_times": {"this_property": ["r²SCAN+rVV10 single point with electric field gradients, 2 runs (12 atoms, spin-polarised): 2.3 min (432 k-points) and 2.7 min (6×6×6 k-mesh) on 16 vCPUs (AMD EPYC)."]}}